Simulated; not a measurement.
{"formula": "LaNiPdAl", "space_group": "R3m", "property": "optical response and colour of a metal", "method": {"name": "r²SCAN", "program": "dft", "known_error": "In our tests on 21 metals, its reflectance near 633 nm missed the measured one by 4 percentage points in the median, but by 19 to 28 in copper, TiN and AuAl₂, and in an earlier test by 38 in VN."}, "notes": ["The spectrum is that of independent particles, without local fields or spin–orbit coupling. The free electrons' damping isn't calculated, but taken as 0.1 eV. The transitions between bands are smeared by 0.1 eV, and their lifetimes, which would smooth peaks and dips, are left out.", "A reflectance is a flat surface's at normal incidence, and the colour is that of its mirror reflection in daylight. They and ε are means over polarisations. The film is free-standing and has that mean ε, and the sunlight is AM1.5G. The sphere is far smaller than the wavelength, and a value for a range is a mean over photon energy.", "r²SCAN misplaces the f levels of La, so the transitions from or to them are unreliable.", "The lowest plasmon is taken as the first energy at which ε₁ rises through zero with an ε₂ under 2, or under 5 if that zero is sharp. The strongest peak of energy loss can lie far higher. Over 8 eV ε₁ often grazes zero, so the plasmon can be many eV wide, and another zero could have counted. Its energy hasn't been tested against measurement."], "values": {"unscreened_plasma_energy_of_free_electrons_eV": 4.94, "least_unscreened_plasma_energy_over_polarisations_eV": 3.68, "polarisation_of_plasmon_and_onset": "across c", "lowest_plasmon_eV": 11.96, "interband_onset_eV": null, "reflectance_percent": {"450 nm": 53, "550 nm": 59, "633 nm": 57, "650 nm": 57}, "permittivity_at_633_nm": {"ε1": -4.3, "ε2": 17}, "interband_ε2": {"0.5 eV": 65, "0.75 eV": 27, "1 eV": 24, "1.25 eV": 19, "1.5 eV": 19, "2 eV": 17, "3 eV": 9.1, "5 eV": 5.8}, "plasmonic_quality_−ε1/ε2_at_633_nm": 0.25, "colour_CIELAB": {"L*": 81, "a*": -1, "b*": 4, "C*": 4}, "sunlight_absorbed_by_an_opaque_piece_percent": 38, "daylight_through_a_10_nm_film_percent": 29, "width_of_hyperbolic_range_eV": 0.0, "absorption_of_a_small_sphere_in_water_um2_per_um3": {"400 to 700 nm": 21, "700 to 1350 nm": 6.0}, "mean_interband_ε2_from_800_to_2500_nm": 27}, "structure": {"cell": {"a": 4.282, "c": 14.912}, "sites": [["La", "3a", 0, 0, 0], ["Ni", "3a", 0, 0, 0.2012], ["Pd", "3a", 0, 0, 0.7969], ["Al", "3a", 0, 0, 0.5067]], "relaxed_in": "r²SCAN", "starting_structure": "a calculated one from the Alexandria database"}, "ground_state": {"method": "r²SCAN", "program": "dft", "energy_above_hull_meV_per_atom": 81, "magnetic_order": "none"}, "notes_on_the_results": {"notes": ["The free electrons' plasma energy is 4.94 eV (5.5 across c and 3.7 along c). The plasmon is given for light polarised across c, where the crystal conducts best. That polarisation's ε₁ first rises through zero at 4.93 eV, but with an ε₂ of 5.3 that is too damped to count as a plasmon. The lowest zero that is sharp, or has little loss, is the plasmon at 11.96 eV. By axis, the lowest plasmons are: none under 8 eV (a zero at 4.93 eV is too damped) across c and 6.17 eV (a zero at 1.14 eV is too damped) along c.", "Up to 8 eV, the mean ε₂ of the transitions between bands has a local peak of 5.0 at 6.7 eV. For light polarised across c, the ε₂ of the transitions between bands is already over 1 at 0.3 eV, the lowest energy that is looked at, so no onset is given. A clear window, in which it stays under 1 just above the plasmon, is looked for only where the plasmon lies under 5 eV.", "At 633 nm, by axis, ε is −7.2 + 17i across c and 1.4 + 17i along c. Depending on the polarisation, it reflects 61% across c and 50% along c, a contrast of 11 points.", "The absorption of a small sphere of it in water has no strong, clear peak between 0.5 and 5 eV, but rises to 69 μm² per μm³ by 5 eV. The sphere's plasmon needs ε₁ near −3.5 and a small ε₂.", "From 1.15 eV to 1.83 eV, ε₁ is negative for one polarisation and positive for another, and that is the widest of several such stretches. But to count as hyperbolic it has to be larger in size than ε₂ in both, and no such range is 0.05 eV wide. Within that stretch it comes nearest at 1.56 eV, where ε is −9.0 + 19i across c and 3.7 + 19i along c."]}, "run_times": {"this_property": ["r²SCAN single point with independent-particle optics (4 atoms, 700 k-points, 175-point k-mesh for the optics, 72 bands, k·p interpolation between the k-points): 71 s on 4 vCPUs (Intel Xeon)."]}}